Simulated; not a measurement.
{"property": "core-level binding energies and their shifts (XPS)", "surface": "bare rutile SnO₂(110)", "species": "HfCp(NMe2)3 ((cyclopentadienyl)tris(dimethylamido)hafnium), after a reaction on the surface. It is split into C9H17HfN2 (bonded to the surface's O) and C2H6N (bonded to the surface's Sn). Within the adsorbate 1 Hf–N bond opened.", "structure_from": "r²SCAN+rVV10 in our DFT code relaxed it, after a search with a learned potential. That search was for the whole adsorbate and met this product on the way, so other products may lie lower, and the barrier to it wasn't calculated. In that functional it lies at -3.19 eV from the clean slab and the free adsorbate.", "series": ["Core levels of the products of the adsorption of compounds of Hf on bare rutile SnO₂(110), changing the ligands", "Core levels of the products of the adsorption of HfCp(NMe2)3 on bare oxides, changing the oxide", "Core levels of the products of the adsorption of HfCp(NMe2)3 on the bare (110) faces of rutile oxides, changing the metal", "Core levels of the products of the adsorption of HfCp(NMe2)3 on rutile SnO₂(110), changing how the surface is ended"], "slab": "The slab was cut from the bulk crystal, with 4 trilayers, of which the lowest 2 are held. Its back is bare and relaxed. Here its cell has 96 O, 48 Sn, Hf, 11 C, 23 H and 3 N in all, on 1.29 nm², which makes 0.78 of the added species per nm². Binding on this face changes with the number of layers. On the bare slab, split water is bound about 0.1 eV (6%) more weakly than with five or six.", "definition": "A binding energy is the energy that takes one electron out of that atom's core shell, with the other electrons relaxed and the nuclei held, as in the main line of an X-ray photoelectron spectrum (XPS). It counts from the clean face's vacuum level, with the substrate's own lines held where they are on the clean face, as spectra are aligned in practice. A measured spectrum counts from the sample's Fermi level, and so lies several eV lower, so it's the distances between the lines here, the substrate's included, that compare with one. A shift is this line less the other, so that a positive one is a higher binding energy. Its initial-state part is the change in the depth of the shell's Kohn–Sham level without a hole, and its final-state part is the rest, which is negative where the hole is better screened. Satellites, multiplets and vibrations are left out.", "method": "Plane-wave PAW DFT in VASP 6.6.1, in r²SCAN, HSE06 and PBEsol, all on that one structure, with a cutoff of 450 eV, real-space projectors, Gaussian smearing of 0.05 eV, the Γ point, and the Coulomb kernel cut off across the vacuum. The PAW files are O, Sn_d, Hf_sv_GW, C, H and N_GW. Each energy is the difference of two self-consistent total energies, with and without the hole (ΔSCF). The hole is spherical and has no spin, and the rest of the core is frozen. The runs have no spin. The electron leaves the slab. Our own classical correction turns the thin slab, with a hole in every cell, into a thick solid with one hole. It treats the hole as a charge in a layered dielectric (after Komsa and Pasquarello, Phys. Rev. Lett. 110, 095505, 2013), whose permittivity is the slab's own answer to a field in r²SCAN. With a hole the bands' fillings are held, with few or no empty bands, so VASP's warnings of too few bands and of their order are expected. The energy is minimised until a step gains under 3 meV, or for at most 16 steps (twice, if those still gain over 30), in PBEsol from the ground state's orbitals, and then in each other functional from the last one's. That aims at the state which grows out of the ground state, though where the hole pulls an empty level down, electrons can drift into it. Charges are Bader's, from critic2, and count the hole's own. They're only a rough guide to a shift, since a hole makes its atom's basin swell, and the border between two atoms of one element moves easily. So a species' gain of Bader electrons overstates what the hole draws from the slab, most of all where its atom is bonded to the surface. A bond here is a distance within about 0.4 Å of the sum of two covalent radii.", "scale": "The calculation gives only differences, so each functional is made to match one measured line of each element, which no shift depends on: Hf 4f7/2 at 14.2 eV from the Fermi level in hafnium (as given by the X-Ray Data Booklet), with HSE06 made to match r²SCAN on HfCl4 gas instead; N 1s at 405.52 eV in NH3 gas (as given by Jana and Herbert, 2023); C 1s at 290.84 eV in CH4 gas (as given by Wang and Chong, 2025); Sn 3d5/2 at 484.9 eV from the Fermi level in white tin (as given by the X-Ray Data Booklet), with HSE06 made to match r²SCAN on SnMe4 gas instead; O 1s at 539.9 eV in H2O gas (as given by Ozaki et al., 2016). ", "known_errors": "Our lab check was on OH, water and small molecules on oxides, half of them on TiO₂. r²SCAN missed 14 measured shifts between two lines of one element in one sample by 0.30 eV on average, or 11% of their mean size (HSE06 by 0.31 eV and PBEsol by 0.29 eV), and by 1.1 at most, and had the right sign in 14 of the 14 of 0.2 eV or more. It missed 4 distances between lines of unlike elements by 0.34 eV on average, or 0.16% (HSE06 by 0.26 eV and PBEsol by 0.53 eV), and by 0.5 at most. That met our own marks. It had no case like this one, with such a species on this sort of substrate, so these values' errors may be larger. A transition metal's own line in a compound is less sure: r²SCAN missed 6 measured shifts of Ti, Cr, Fe and Co between gases by 0.45 eV on average, or 18% (HSE06 by 0.30 eV). The scale of Hf and Sn is set in a metallic crystal, and carries over to other materials less well. On such scales r²SCAN's binding energies of gases were off from measurements by -0.1 to +0.1 eV for Sn, -1.2 to -0.3 eV for Ti, -1.1 to -0.3 eV for Cr, +0.3 to +0.4 eV for Fe and +0.2 to +0.9 eV for Co (at most 0.3%), and no other element was tested. A distance between such a line and another element's has that error too, and shifts between like compounds should be surer. On the molecules by which we chose the PAW files, r²SCAN's shifts differed on average from those of all-electron PySCF, whose whole core relaxes, by 0.04 eV for Hf (2%; 3 molecules; 0.25 eV in the final-state part alone), 0.04 eV for N (1%; 8 molecules; 0.02 eV in the final-state part alone), 0.05 eV for C (1%; 10 molecules; 0.03 eV in the final-state part alone), 0.03 eV for Sn (1%; 5 molecules; 0.17 eV in the final-state part alone) and 0.03 eV for O (2%; 8 molecules; 0.05 eV in the final-state part alone). In tests on a few insulators and semiconductors, a line moved by 0.03 eV on average and 0.16 at most with the holes twice as far apart, at the same coverage (21 holes, in PBEsol); by 0.03 eV on average and 0.10 at most with a thicker slab (9 holes, in PBEsol); by 0.01 eV on average and 0.08 at most with a finer k-mesh (15 holes, in PBEsol); by 0.03 eV on average and 0.13 at most with a cutoff of 600 eV and exact projectors (9 holes, in r²SCAN). Between our thin slabs of one compound, the distance of the substrate's own lines from each other varies by up to about 0.4 eV (0.7 in SrTiO₃). No shift of a surface species from a free molecule was checked against measurements, and such a one also has the error of the face's vacuum level. The lines are for this coverage, and include the field of the species in the other cells. In three PBEsol tests outside metals, a quarter of the coverage moved a line by 0.14 to 0.37 eV, or 14 to 27% of the species' change to the vacuum level. A line also depends on its structure: bonds 0.02 Å shorter moved one molecule's Hf 4f by 0.22 eV.", "substrate": {"about": "Its own lines are of a hole on one atom near the clean slab's middle, which is only 6 Å under its outermost atoms, moved by their initial-state shifts to the mean of that element's atoms there.", "binding_energy_eV": {"Sn 3d5/2": {"r²SCAN": 492.99, "HSE06": 493.2, "PBEsol": 492.61}, "O 1s": {"r²SCAN": 536.94, "HSE06": 537.0, "PBEsol": 536.83}}, "standard_deviation_of_those_atoms'_levels_in_r²SCAN_eV": {"Sn": 0.11, "O": 0.06}, "electronic_permittivity_in_the_slab's_middle_in_r²SCAN": 4.5, "change_of_the_vacuum_level_from_the_clean_face's_in_r²SCAN_eV": -1.63}, "lines": [{"line": "Hf 4f7/2", "atom": "Hf1", "which_is": "Hf in C9H17HfN2, bonded to 2 N and 5 C, and to O of the surface", "atoms_like_it_with_itself": 1, "bond_lengths_ang": {"N": [2.04, 2.12], "C": [2.47, 2.47, 2.51, 2.51, 2.54], "surface O": [2.08]}, "height_over_the_clean_face's_outermost_heavy_atom_ang": 2.2, "binding_energy_eV": {"r²SCAN": 22.15, "HSE06": 22.07, "PBEsol": null}, "why_null": {"PBEsol": "Without a hole it has no gap, and so isn't the insulator that the correction for the hole's images needs."}, "shifts": [{"from": "free HfCp(NMe2)3's Hf bonded to 3 N and 5 C", "eV": {"r²SCAN": 1.71, "HSE06": 1.68}, "initial-state_part_in_r²SCAN_eV": 2.75, "final-state_part_in_r²SCAN_eV": -1.04}], "in_r²SCAN": {"bader_charge_without_and_with_the_hole_e": [2.34, 2.29], "species'_gain_of_bader_electrons_with_the_hole": 0.32, "correction_for_the_hole's_images_already_included_eV": 3.35}}, {"line": "N 1s", "atom": "N2", "which_is": "N in C2H6N, bonded to 2 C, and to Sn of the surface", "atoms_like_it_with_itself": 1, "bond_lengths_ang": {"C": [1.46, 1.46], "surface Sn": [2.1]}, "height_over_the_clean_face's_outermost_heavy_atom_ang": 0.8, "binding_energy_eV": {"r²SCAN": 403.6, "HSE06": 403.65, "PBEsol": null}, "why_null": {"PBEsol": "Without a hole it has no gap, and so isn't the insulator that the correction for the hole's images needs."}, "shifts": [{"from": "free HfCp(NMe2)3's N bonded to 2 C and Hf (the mean of 3 such atoms, at 402.88 eV in r²SCAN, which lie from 402.71 to 402.98)", "eV": {"r²SCAN": 0.73, "HSE06": 0.78}, "initial-state_part_in_r²SCAN_eV": 2.02, "final-state_part_in_r²SCAN_eV": -1.29}], "in_r²SCAN": {"bader_charge_without_and_with_the_hole_e": [-1.21, -1.18], "species'_gain_of_bader_electrons_with_the_hole": 0.31, "correction_for_the_hole's_images_already_included_eV": 3.15}}, {"line": "C 1s", "atom": "C3", "which_is": "C in C2H6N, bonded to 3 H and N", "atoms_like_it_with_itself": 2, "bond_lengths_ang": {"H": [1.1, 1.1, 1.1], "N": [1.46]}, "height_over_the_clean_face's_outermost_heavy_atom_ang": 1.5, "binding_energy_eV": {"r²SCAN": 290.98, "HSE06": 290.99, "PBEsol": null}, "why_null": {"PBEsol": "Without a hole it has no gap, and so isn't the insulator that the correction for the hole's images needs."}, "shifts": [{"from": "free HfCp(NMe2)3's C bonded to 3 H and N", "eV": {"r²SCAN": 0.23, "HSE06": 0.23}, "initial-state_part_in_r²SCAN_eV": 1.41, "final-state_part_in_r²SCAN_eV": -1.18}], "in_r²SCAN": {"bader_charge_without_and_with_the_hole_e": [0.32, -0.78], "species'_gain_of_bader_electrons_with_the_hole": 0.18, "range_of_the_like_atoms'_initial-state_shifts_from_this_one_eV": [0.0, 0.1], "correction_for_the_hole's_images_already_included_eV": 3.21}}, {"line": "N 1s", "atom": "N4", "which_is": "N in C9H17HfN2, bonded to 2 C and Hf", "atoms_like_it_with_itself": 1, "bond_lengths_ang": {"C": [1.45, 1.46], "Hf": [2.04]}, "height_over_the_clean_face's_outermost_heavy_atom_ang": 3.3, "binding_energy_eV": {"r²SCAN": 403.91, "HSE06": 403.9, "PBEsol": null}, "why_null": {"PBEsol": "Without a hole it has no gap, and so isn't the insulator that the correction for the hole's images needs."}, "shifts": [{"from": "free HfCp(NMe2)3's N bonded to 2 C and Hf (the mean of 3 such atoms, at 402.88 eV in r²SCAN, which lie from 402.71 to 402.98)", "eV": {"r²SCAN": 1.04, "HSE06": 1.03}, "initial-state_part_in_r²SCAN_eV": 2.16, "final-state_part_in_r²SCAN_eV": -1.12}], "in_r²SCAN": {"bader_charge_without_and_with_the_hole_e": [-1.27, -1.2], "species'_gain_of_bader_electrons_with_the_hole": 0.25, "correction_for_the_hole's_images_already_included_eV": 3.44}}, {"line": "N 1s", "atom": "N5", "which_is": "N in C9H17HfN2, bonded to 2 C and Hf", "atoms_like_it_with_itself": 1, "bond_lengths_ang": {"C": [1.41, 1.44], "Hf": [2.12]}, "height_over_the_clean_face's_outermost_heavy_atom_ang": 2.1, "binding_energy_eV": {"r²SCAN": 403.93, "HSE06": 403.89, "PBEsol": null}, "why_null": {"PBEsol": "Without a hole it has no gap, and so isn't the insulator that the correction for the hole's images needs."}, "shifts": [{"from": "free HfCp(NMe2)3's N bonded to 2 C and Hf (the mean of 3 such atoms, at 402.88 eV in r²SCAN, which lie from 402.71 to 402.98)", "eV": {"r²SCAN": 1.05, "HSE06": 1.02}, "initial-state_part_in_r²SCAN_eV": 2.51, "final-state_part_in_r²SCAN_eV": -1.46}], "in_r²SCAN": {"bader_charge_without_and_with_the_hole_e": [-1.29, -1.21], "species'_gain_of_bader_electrons_with_the_hole": 0.28, "correction_for_the_hole's_images_already_included_eV": 3.24}}, {"line": "C 1s", "atom": "C6", "which_is": "C in C9H17HfN2, bonded to H, 2 C and Hf", "atoms_like_it_with_itself": 5, "bond_lengths_ang": {"H": [1.08], "C": [1.41, 1.42], "Hf": [2.51]}, "height_over_the_clean_face's_outermost_heavy_atom_ang": 3.7, "binding_energy_eV": {"r²SCAN": 290.78, "HSE06": 290.85, "PBEsol": null}, "why_null": {"PBEsol": "Without a hole it has no gap, and so isn't the insulator that the correction for the hole's images needs."}, "shifts": [{"from": "free HfCp(NMe2)3's C bonded to H, 2 C and Hf", "eV": {"r²SCAN": 0.85, "HSE06": 0.82}, "initial-state_part_in_r²SCAN_eV": 1.82, "final-state_part_in_r²SCAN_eV": -0.97}], "in_r²SCAN": {"bader_charge_without_and_with_the_hole_e": [-0.2, -1.29], "species'_gain_of_bader_electrons_with_the_hole": 0.23, "range_of_the_like_atoms'_initial-state_shifts_from_this_one_eV": [-0.18, 0.05], "correction_for_the_hole's_images_already_included_eV": 3.47}}, {"line": "C 1s", "atom": "C7", "which_is": "C in C9H17HfN2, bonded to 3 H and N", "atoms_like_it_with_itself": 3, "bond_lengths_ang": {"H": [1.08, 1.1, 1.1], "N": [1.45]}, "height_over_the_clean_face's_outermost_heavy_atom_ang": 4.5, "binding_energy_eV": {"r²SCAN": 291.65, "HSE06": 291.64, "PBEsol": null}, "why_null": {"PBEsol": "Without a hole it has no gap, and so isn't the insulator that the correction for the hole's images needs."}, "shifts": [{"from": "free HfCp(NMe2)3's C bonded to 3 H and N", "eV": {"r²SCAN": 0.9, "HSE06": 0.87}, "initial-state_part_in_r²SCAN_eV": 1.75, "final-state_part_in_r²SCAN_eV": -0.85}], "in_r²SCAN": {"bader_charge_without_and_with_the_hole_e": [0.36, -0.72], "species'_gain_of_bader_electrons_with_the_hole": 0.24, "range_of_the_like_atoms'_initial-state_shifts_from_this_one_eV": [-0.38, 0.26], "correction_for_the_hole's_images_already_included_eV": 3.62}}, {"line": "C 1s", "atom": "C8", "which_is": "C in C9H17HfN2, bonded to 3 H and N", "atoms_like_it_with_itself": 1, "bond_lengths_ang": {"H": [1.09, 1.1, 1.15], "N": [1.41]}, "height_over_the_clean_face's_outermost_heavy_atom_ang": 1.7, "binding_energy_eV": {"r²SCAN": 291.95, "HSE06": 292.01, "PBEsol": null}, "why_null": {"PBEsol": "Without a hole it has no gap, and so isn't the insulator that the correction for the hole's images needs."}, "shifts": [{"from": "free HfCp(NMe2)3's C bonded to 3 H and N", "eV": {"r²SCAN": 1.19, "HSE06": 1.24}, "initial-state_part_in_r²SCAN_eV": 2.63, "final-state_part_in_r²SCAN_eV": -1.44}], "in_r²SCAN": {"bader_charge_without_and_with_the_hole_e": [0.43, -0.68], "species'_gain_of_bader_electrons_with_the_hole": 0.21, "correction_for_the_hole's_images_already_included_eV": 3.22}}, {"line": "Sn 3d5/2", "atom": "Sn9", "which_is": "surface Sn bonded to 5 O, and to N of the species", "atoms_like_it_with_itself": 1, "bond_lengths_ang": {"O": [2.1, 2.1, 2.1, 2.11, 2.15], "species N": [2.1]}, "height_over_the_clean_face's_outermost_heavy_atom_ang": -1.3, "binding_energy_eV": {"r²SCAN": 492.75, "HSE06": 492.94, "PBEsol": null}, "why_null": {"PBEsol": "Without a hole it has no gap, and so isn't the insulator that the correction for the hole's images needs."}, "shifts": [{"from": "the substrate's own line", "eV": {"r²SCAN": -0.24, "HSE06": -0.26}, "initial-state_part_in_r²SCAN_eV": -0.15, "final-state_part_in_r²SCAN_eV": -0.09}], "in_r²SCAN": {"bader_charge_without_and_with_the_hole_e": [2.44, 2.69], "correction_for_the_hole's_images_already_included_eV": 3.04}}, {"line": "O 1s", "atom": "O10", "which_is": "surface O bonded to 2 Sn, and to Hf of the species", "atoms_like_it_with_itself": 1, "bond_lengths_ang": {"Sn": [2.12, 2.14], "species Hf": [2.08]}, "height_over_the_clean_face's_outermost_heavy_atom_ang": 0.1, "binding_energy_eV": {"r²SCAN": 536.74, "HSE06": 536.71, "PBEsol": null}, "why_null": {"PBEsol": "Without a hole it has no gap, and so isn't the insulator that the correction for the hole's images needs."}, "shifts": [{"from": "the substrate's own line", "eV": {"r²SCAN": -0.2, "HSE06": -0.29}, "initial-state_part_in_r²SCAN_eV": -0.07, "final-state_part_in_r²SCAN_eV": -0.13}], "in_r²SCAN": {"bader_charge_without_and_with_the_hole_e": [-1.3, -0.81], "correction_for_the_hole's_images_already_included_eV": 3.1}}], "agreement_of_the_functionals": {"shifts_whose_sign_they_agree_on": 10, "shifts_whose_sign_they_disagree_on": 0, "their_mean_span": "0.03 eV, or 4% of the shifts' mean size"}, "clean_face's_top_atoms'_binding_energies_in_r²SCAN_eV": ["O bonded to 2 Sn, 0.0 Å deep: 535.38", "Sn bonded to 6 O, 1.2 Å deep: 492.40", "O bonded to 3 Sn, 1.3 Å deep: 537.41", "Sn bonded to 5 O, 1.6 Å deep: 493.82", "O bonded to 3 Sn, 2.6 Å deep: 536.42"], "structure": {"about": "In Å, with z along the outward normal. The atoms with lines are numbered, and the rest of the species and the slab's nearest atoms follow.", "cell_ang": [[11.709, 0.0, 0.0], [4.018, 10.997, 0.0], [0.0, 0.0, 29.0]], "atoms": ["Hf1 0.00 0.00 0.00", "N2 -2.08 2.59 -1.34", "C3 -1.41 3.72 -0.69", "N4 0.55 1.63 1.10", "N5 1.77 -1.16 -0.07", "C6 -1.97 -0.01 1.56", "C7 0.21 2.20 2.39", "C8 1.75 -2.51 -0.48", "Sn9 -2.13 2.69 -3.43", "O10 -0.20 -0.01 -2.07", "C -0.94 -0.71 2.24", "C -2.32 -0.75 0.41", "C -1.51 -1.92 0.39", "C -0.67 -1.89 1.52", "H -0.44 -0.40 3.15", "H -2.39 0.94 1.85", "H -3.05 -0.51 -0.33", "H -1.57 -2.67 -0.38", "H 0.08 -2.62 1.79", "C 1.60 2.46 0.52", "H 1.26 3.51 0.43", "H 2.49 2.47 1.16", "H 1.90 2.13 -0.48", "H -0.64 1.71 2.86", "H 1.06 2.15 3.07", "H -0.04 3.27 2.28", "C -3.39 2.41 -0.72", "H -3.25 2.26 0.36", "H -4.07 3.25 -0.85", "H -3.88 1.50 -1.10", "H -1.95 4.67 -0.80", "H -1.31 3.50 0.37", "H -0.40 3.83 -1.09", "C 3.11 -0.64 -0.03", "H 2.56 -3.12 -0.08", "H 0.79 -3.00 -0.33", "H 1.93 -2.61 -1.61", "H 3.14 0.37 0.38", "H 3.55 -0.57 -1.05", "H 3.78 -1.29 0.55", "O 2.46 1.69 -2.21", "Sn 1.74 -2.83 -3.69", "O -1.48 4.68 -3.57", "O -4.22 2.77 -3.58", "O -2.74 0.68 -3.50", "O -0.02 2.58 -3.50", "Sn 1.14 0.88 -3.45", "Sn -1.55 -0.99 -3.40", "O -2.11 2.67 -5.58", "O -2.81 -1.91 -2.18", "O -4.03 5.41 -2.18", "O -9.41 -0.85 -3.50", "O -7.93 -2.90 -3.46", "O -0.20 -0.09 -4.72", "Sn -7.37 -0.97 -3.74", "Sn -4.74 0.84 -3.76", "O -0.32 -2.69 -3.42", "Sn 0.51 4.52 -3.76", "O -6.66 3.60 -2.15", "O 1.10 -4.77 -3.43", "O -1.43 7.26 -2.15", "Sn -5.35 4.50 -3.36", "Sn -2.72 6.35 -3.36", "O -6.77 0.96 -3.47"]}, "run_times": ["the ground state of a slab in VASP, in PBEsol and then r²SCAN and then HSE06, with its answer to a field (182 atoms): 9,282 s on 16 vCPUs (Intel Xeon).", "a core hole of a slab in VASP, in PBEsol and then r²SCAN and then HSE06, 10 runs (182 atoms): 4,490 to 7,094 s each on 16 vCPUs (AMD EPYC, Intel Xeon)."]}